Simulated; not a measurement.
{"formula": "CrRh2Ir", "space_group": "P4/mmm", "property": "Mössbauer parameters", "of": {"nucleus": "193Ir"}, "method": {"name": "r²SCAN", "program": "dft", "known_error": "These runs use the DFT code's usual PAW data, as the ground state did."}, "notes": ["The hyperfine field rests on the calculated magnetic order, leaves out its orbital and dipolar parts, which can be as large, and isn't given as a value. It has hardly been tested at this nucleus, and may be several times off.", "Spin–orbit coupling is left out, which can move the gradients at and beside Ir. In our tests it moved some heavy elements' by next to nothing, and Bi's in Bi₂Se₃ by over half.", "The gradients are those of the magnetic state, whose order, uneven filling of the orbitals or slight distortion can give a site a gradient or an asymmetry that the structure's symmetry forbids.", "The remaining notes are on the crystal's structure and ground state.", "r²SCAN puts the magnetic metals Cr, Fe and Co too low in energy beside many of their compounds, so one that has been made can seem unstable, most of all where that element is among its competing phases.", "r²SCAN can give a metal moments that are too large, or that the real one lacks, and can choose the wrong order."], "caution": "The crystal's structure or ground state is in some doubt; see the notes after the results.", "values": {"sites": {"Ir": {"isomer_shift_mm_per_s": 0.99, "quadrupole_splitting_mm_per_s": -0.83, "Vzz_1e21_V_per_m2": -5.35, "asymmetry": 0, "Vzz_axis": "along c", "contact_hyperfine_field_T": null}}}, "structure": {"cell": {"a": 3.785, "c": 3.807}, "sites": [["Cr", "1a", 0, 0, 0], ["Rh", "2e", 0, 0.5, 0.5], ["Ir", "1c", 0.5, 0.5, 0]], "relaxed_in": "r²SCAN", "starting_structure": "a calculated one from the Open Quantum Materials Database"}, "ground_state": {"method": "r²SCAN", "program": "dft", "energy_above_hull_meV_per_atom": 6, "magnetic_order": "antiferromagnetic", "kind_of_order_is_decided_in_this_method": false}, "notes_on_the_results": {"notes": ["The parameters are for atoms at rest. Velocities are for the γ ray of 73 keV. The splitting has the sign of eQVzz, for the ground level's tabulated quadrupole moment Q of +751 mb (Stone, IAEA, INDC(NDS)-0833, 2021).", "At Ir the calculation gives a contact hyperfine field of zero.", "By Löwdin's projections in the DFT code, Ir's d orbitals hold 7.92 electrons, and dxy + dx²−y² − (dxz + dyz)/2 − dz² is +0.08, with z along the axis of Vzz. These counts move charge from anions to cations, so they compare only between sites with like neighbours, and to about 0.03 electron. A positive imbalance makes Vzz more positive, but uneven p orbitals, which aren't counted, often outweigh it.", "The isomer shift is against Ir metal, from the density at the nucleus by a straight line that is fitted to the measured shifts of 7 sites. So few sites make the known error itself unsure, and five of them are complex ions, which we calculated in salts of our own choice.", "The remaining notes are on the crystal's structure and ground state.", "The magnetic order is undecided, since the lowest states are too close to rank with confidence."]}, "run_times": {"this_property": ["r²SCAN single point with electric field gradients (8 atoms, 15×15×15 k-mesh, spin-polarised): 91 s on 16 vCPUs (Intel Xeon).", "r²SCAN single point with electric field gradients on a coarser k-mesh as a check (8 atoms, 12×12×12 k-mesh, spin-polarised): 2.5 min on 4 vCPUs (Intel Xeon).", "r²SCAN single point (8 atoms, 2,025 k-points, spin-polarised): 26 s on 16 vCPUs (AMD EPYC).", "Together these used 41 vCPU-minutes."]}}